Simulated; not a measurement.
{"formula": "V2FeIr9", "space_group": "P4/mmm", "property": "Bader charges", "method": {"name": "r²SCAN, with Bader's analysis of the density", "program": "our DFT code", "known_error": "In our tests on over 100 crystals, our DFT code's and VASP's mean charges of an element differed by 0.01 e in the median, and by about 0.3 e at most, in perchlorates, where our DFT code's match a calculation with all the electrons."}, "notes": ["Sites are numbered by element in the order of the structure's list, and are given only where an element's atoms differ by 0.05 e or more.", "A Bader charge is not an oxidation state: in a salt it's usually smaller, and in an alloy it also counts how the atoms share the space.", "Our own script averages the atoms' charges, and gives any maximum of the density on a bond between two like atoms of a non-metal or metalloid to those atoms.", "Electrons between the atoms, as in an electride, count as an atom's unless the density has a maximum there.", "The values leave out spin–orbit coupling.", "The remaining notes are on the crystal's structure and ground state.", "r²SCAN puts the magnetic metals Cr, Fe and Co too low in energy beside many of their compounds, so one that has been made can seem unstable, most of all where that element is among its competing phases.", "r²SCAN can give a metal moments that are too large, or that the real one lacks, and can choose the wrong order."], "values": {"mean_charges_e": {"V": 1.41, "Fe": 0.92, "Ir": -0.42}, "charges_of_unlike_sites_e": {"Ir1": -0.38, "Ir2": -0.45, "Ir3": -0.44, "Ir4": -0.4}, "mean_basin_volumes_Å3": {"V": 8.3, "Fe": 9.2, "Ir": 15.6}}, "structure": {"cell": {"a": 3.807, "c": 11.447}, "sites": [["V", "2g", 0, 0, 0.3298], ["Fe", "1a", 0, 0, 0], ["Ir", "1c", 0.5, 0.5, 0], ["Ir", "2e", 0, 0.5, 0.5], ["Ir", "2h", 0.5, 0.5, 0.3346], ["Ir", "4i", 0, 0.5, 0.1702]], "relaxed_in": "r²SCAN", "starting_structure": "a calculated one from the Alexandria database"}, "ground_state": {"method": "r²SCAN", "program": "our DFT code", "energy_above_hull_meV_per_atom": 8, "magnetic_order": "antiferromagnetic"}, "run_times": {"this_property": ["Our DFT code, r²SCAN single point with Bader charges (24 atoms, 400 k-points, spin-polarised): 1.9 min on 16 vCPUs (AMD EPYC)."]}}